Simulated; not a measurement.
{"formula": "MgAu6In", "space_group": "Amm2", "property": "optical response and colour of a metal", "method": {"name": "r²SCAN", "program": "dft", "known_error": "In our tests on 21 metals, its reflectance near 633 nm missed the measured one by 4 percentage points in the median, but by 19 to 28 in copper, TiN and AuAl₂, and in an earlier test by 38 in VN."}, "notes": ["The spectrum is that of independent particles, without local fields or spin–orbit coupling. The free electrons' damping isn't calculated, but taken as 0.1 eV. The transitions between bands are smeared by 0.1 eV, and their lifetimes, which would smooth peaks and dips, are left out.", "A reflectance is a flat surface's at normal incidence, and the colour is that of its mirror reflection in daylight. They and ε are means over polarisations. The film is free-standing and has that mean ε, and the sunlight is AM1.5G. The sphere is far smaller than the wavelength, and a value for a range is a mean over photon energy.", "r²SCAN puts the filled d bands of Au too high, so any transitions from them begin too low, in a true metal by some tenths of an eV.", "The lowest plasmon is taken as the first energy at which ε₁ rises through zero with an ε₂ under 2, or under 5 if that zero is sharp."], "values": {"unscreened_plasma_energy_of_free_electrons_eV": 7.28, "least_unscreened_plasma_energy_over_polarisations_eV": 6.81, "polarisation_of_plasmon_and_onset": "along a", "lowest_plasmon_eV": null, "interband_onset_eV": null, "reflectance_percent": {"450 nm": 58, "550 nm": 66, "633 nm": 83, "650 nm": 85}, "permittivity_at_633_nm": {"ε1": -15, "ε2": 6.1}, "interband_ε2": {"0.5 eV": 131, "0.75 eV": 54, "1 eV": 26, "1.25 eV": 15, "1.5 eV": 9.4, "2 eV": 5.4, "3 eV": 7.6, "5 eV": 4.7}, "plasmonic_quality_−ε1/ε2_at_633_nm": 2.4, "colour_CIELAB": {"L*": 86, "a*": 8, "b*": 10, "C*": 12}, "sunlight_absorbed_by_an_opaque_piece_percent": 20, "daylight_through_a_10_nm_film_percent": 42, "width_of_hyperbolic_range_eV": 0.0, "absorption_of_a_small_sphere_in_water_um2_per_um3": {"400 to 700 nm": 25, "700 to 1350 nm": 1.5}, "mean_interband_ε2_from_800_to_2500_nm": 38}, "structure": {"cell": {"a": 4.813, "b": 5.827, "c": 10.175}, "sites": [["Mg", "2a", 0, 0, 0], ["Au", "2a", 0, 0, 0.499], ["Au", "2b", 0.5, 0, 0.1643], ["Au", "4d", 0, 0.2492, 0.2501], ["Au", "4e", 0.5, 0.247, 0.9174], ["In", "2b", 0.5, 0, 0.666]], "relaxed_in": "r²SCAN", "starting_structure": "a calculated one from the Alexandria database"}, "ground_state": {"method": "r²SCAN", "program": "dft", "energy_above_hull_meV_per_atom": 16, "magnetic_order": "none"}, "notes_on_the_results": {"notes": ["The free electrons' plasma energy is 7.28 eV (8.1 along a, 6.8 along b and 6.9 along c). The plasmon is given for light polarised along a, where the crystal conducts best. That polarisation's ε₁ first rises through zero at 5.50 eV, but with an ε₂ of 3.9 that is too damped to count as a plasmon. With such a loss a zero counts only if its width is under a fifth of its energy, and this one's width is 2.70 eV. That polarisation has no plasmon up to 23 eV.", "Up to 8 eV, the mean ε₂ of the transitions between bands has a local peak of 9.1 at 2.6 eV. For light polarised along a, the ε₂ of the transitions between bands is already over 1 at 0.3 eV, the lowest energy that is looked at, so no onset is given.", "The absorption of a small sphere of it in water has no strong, clear peak between 0.5 and 5 eV, but rises to 84 μm² per μm³ by 5 eV. The sphere's plasmon needs ε₁ near −3.5 and a small ε₂.", "From 6.01 eV to 6.78 eV, ε₁ is negative for one polarisation and positive for another, and that is the widest of several such stretches. But to count as hyperbolic it has to be larger in size than ε₂ in both, and no such range is 0.05 eV wide. Within that stretch it comes nearest at 6.36 eV, where ε is −0.51 + 4.0i along a, 0.12 + 4.3i along b and 0.15 + 4.2i along c.", "The remaining notes are on the crystal's structure and ground state.", "The crystal's structure is within 0.1 Å of space group P-6m2."]}, "run_times": {"this_property": ["r²SCAN single point with independent-particle optics (8 atoms, 420 k-points, 210-point k-mesh for the optics, 114 bands, k·p interpolation between the k-points): 96 s on 4 vCPUs (AMD EPYC)."]}}